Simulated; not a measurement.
{"formula": "KLiMnS2", "space_group": "I-4m2", "property": "effective masses", "method": {"name": "r²SCAN without spin–orbit coupling or phonons, as the bare bands' conductivity masses, averaged over each edge's carriers at 300 K", "program": "The DFT code and BoltzTraP2 26.3.1", "known_error": "We have no test on magnets, whose masses depend strongly on the functional."}, "notes": ["A carrier's mass is the harmonic mean over directions.", "The distance to the next band is the least at one k-point, among the states within 0.1 eV of the edge.", "The masses are averaged over magnetic domains.", "The moments are held in their order, which a real crystal may have lost at 300 K. Another order, even of nearly the same energy, can halve or double a heavy mass.", "The remaining notes are on the crystal's structure and ground state.", "r²SCAN can choose the wrong magnetic order, or give one to a crystal that really has none."], "caution": "The crystal's structure or ground state is in some doubt; see the notes after the results.", "structure": {"cell": {"a": 4.023, "c": 13.163}, "sites": [["K", "2a", 0, 0, 0], ["Li", "2c", 0, 0.5, 0.25], ["Mn", "2d", 0, 0.5, 0.75], ["S", "4e", 0, 0, 0.3508]], "relaxed_in": "r²SCAN", "starting_structure": "a calculated one from the Materials Project"}, "values": {"electron_mass_mₑ": 2.5, "electron_masses_by_direction_mₑ": {"in the ab plane": 1.7, "along c": 22}, "electron_density_of_states_mass_mₑ": 3.7, "effective_density_of_conduction_states_at_300_K_per_cm3": 1.8e+20, "distance_to_the_next_conduction_band_of_its_spin_eV": 0.09, "hole_mass_mₑ": 1.2, "hole_masses_by_direction_mₑ": {"in the ab plane": 1.4, "along c": 0.85}, "hole_density_of_states_mass_mₑ": 1.2, "effective_density_of_valence_states_at_300_K_per_cm3": 3.1e+19, "distance_to_the_next_valence_band_of_its_spin_eV": 0.68}, "ground_state": {"method": "r²SCAN", "program": "dft", "energy_above_hull_meV_per_atom": 0, "magnetic_order": "antiferromagnetic"}, "notes_on_the_results": {"notes": ["The magnetic cell is twice as large as the crystal's primitive cell. That folds the bands, so the next band can be the same one, brought from another wavevector.", "The remaining notes are on the crystal's structure and ground state.", "Without a U, the gap in r²SCAN of a compound with moments on an open d shell can be several times too narrow."]}, "run_times": {"this_property": ["r²SCAN single point with band energies, 5 runs (10 atoms, 200 k-points, spin-polarised): from 11 s (bands at 58 k-points) to 23 s (bands at 320 k-points) on 16 vCPUs (AMD EPYC), summing to 90 s.", "BoltzTraP2, band interpolation and Boltzmann transport (10 atoms, 10 bands, 498 irreducible k-points): 7 s on 4 vCPUs (Intel Xeon).", "Together these used 24 vCPU-minutes."]}}